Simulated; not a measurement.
{"formula": "RbNbCl6", "space_group": "R-3", "property": "spin–orbit splittings at the band edges", "method": {"name": "r²SCAN with spin–orbit coupling", "program": "dft", "known_error": "In our tests on 11 semiconductors with no atom heavier than tellurium, r²SCAN's split-off energies were typically 5% under the measured ones (in Carrier and Wei, arXiv:cond-mat/0403409), while its gaps are usually too narrow, and its spin splittings have had only one test against measurement (Sakano et al., arXiv:1205.3005)."}, "notes": ["The bands, and so the gap, were made self-consistent with spin–orbit coupling, with no atom moved.", "The crystal has an inversion, which with time reversal keeps every level twofold, so no band's spins are split.", "Coordinates of k are in the reciprocal axes of the conventional cell.", "The remaining notes are on the crystal's structure and ground state.", "The gap of a halide in r²SCAN+rVV10 is typically 25 to 35% too narrow, by our tests."], "structure": {"cell": {"a": 9.31, "c": 8.558}, "sites": [["Rb", "3a", 0, 0, 0], ["Nb", "3b", 0, 0, 0.5], ["Cl", "18f", 0.0567, 0.2289, 0.6608]], "relaxed_in": "r²SCAN+rVV10", "starting_structure": "a calculated one from the Open Quantum Materials Database"}, "values": {"r²SCAN_gap_without_the_coupling_eV": 2.51, "r²SCAN_gap_with_the_coupling_eV": 2.5, "valence_top_at": "near k = (0.71, −0.12, 0.33)", "conduction_bottom_at": "zone-boundary point k = (0.5, 0.5, 0)", "valence_spin_splitting_meV": 0, "valence_spin_splitting_coefficient_α_eV_Å": 0, "conduction_spin_splitting_meV": 0, "conduction_spin_splitting_coefficient_α_eV_Å": 0}, "ground_state": {"method": "r²SCAN+rVV10", "program": "dft", "energy_above_hull_meV_per_atom": 7, "magnetic_order": "none"}, "notes_on_the_results": {"notes": ["Without the coupling, neither edge is a threefold level that lies clear of the other bands, so no split-off energy is given.", "The remaining notes are on the crystal's structure and ground state.", "The crystal lies 7 meV per atom above another structure of this formula, one from the Materials Project in space group C2/c."]}, "run_times": {"this_property": ["r²SCAN single point, 2 runs (8 atoms): 7 s (54 k-points) and 18 s (176 k-points) on 4 vCPUs (Intel Xeon).", "r²SCAN single point with band energies, 4 runs (8 atoms, 54 k-points): from 8 s (bands at 15 k-points) to 12 s (bands at 71 k-points) on 4 vCPUs (Intel Xeon), summing to 37 s.", "r²SCAN+SOC single point with band energies (8 atoms, 54 k-points, with a search for the band edges over many further k-points): 8 s on 16 vCPUs (Intel Xeon).", "Together these used 6.3 vCPU-minutes."]}}